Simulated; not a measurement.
{"formula": "MgTe", "space_group": "F-43m", "property": "point defect", "of": {"defect": "Li on Mg's site"}, "method": {"name": "r²SCAN+rVV10 supercell at one k-point, searched from several starting structures in PBEsol, corrected for its size, and set against HSE06's band edges", "program": "VASP 6.6.1, with our DFT code for the band edges and the permittivity, and pydefect 0.10.1 for the correction", "known_error": "Twenty-four acceptors' levels were 0.26 eV from measured ones on average, and mostly too deep, and localised holes were up to 0.8 eV too deep; formation energies were 0.5 eV off for Schottky and Frenkel pairs, nearly all in halides, and a like calculation of neutral oxygen vacancies was 0.8 eV off."}, "notes": ["Charges from +1 to −1 were calculated, in a supercell of 54 atoms whose images lie 13.7 Å apart. There, at one mean-value k-point, away from Γ, VASP relaxed eight defect structures with PBEsol, and then, with r²SCAN+rVV10, the best at each charge that the defect held. A relaxation stops, often at its first step in the second functional, once it is predicted to gain under 4 meV more in the first or 8 meV in the second, and that gain is counted. One that runs out of steps may have up to 50 meV left. The size correction (after Kumagai and Oba) uses a static permittivity of 7.2.", "The remaining notes are on the crystal's structure and ground state.", "The gap in r²SCAN+rVV10 is typically 20 to 30% too narrow, by our tests.", "With spin–orbit coupling a gap in r²SCAN+rVV10 is usually too narrow, so it needn't be nearer the real one than the gap without."], "caution": "Some of these results are doubtful; see the notes after them.", "structure": {"cell": {"a": 6.441}, "sites": [["Mg", "4a", 0, 0, 0], ["Te", "4c", 0.25, 0.25, 0.25]], "relaxed_in": "r²SCAN+rVV10", "starting_structure": "a calculated one from the Open Quantum Materials Database"}, "values": {"host_band_gap_eV": 3.33, "stable_charges": [0, -1], "further_charges_may_be_stable": true, "transition_levels": [{"charges": "0/-1", "above_valence_band_eV": 0.9, "below_conduction_band_eV": 2.43, "kind": "hole localised at the defect"}], "formation_energy_with_fermi_level_at_valence_band_top_eV": {"+1": 1.1, "0": 0.91, "-1": 1.81}, "formation_energy_with_fermi_level_in_mid_gap_eV": 0.15, "growth_for_these_energies": {"favours_the_defect": "most", "chemical_potentials_from_elements_at_0_K_eV": {"Li": -1.72, "Mg": -1.97}, "in_equilibrium_with": ["solid MgTe₂ from the Materials Project", "solid Li₂Te from the Materials Project"]}, "unpaired_electrons": {"0": 1, "-1": 0}, "capture_of_a_carrier": {"charge_before": 0, "captures": "electron", "zero_phonon_line_eV": 2.43, "relaxation_energy_eV": 0.58, "mean_phonon_energy_meV": 25, "huang_rhys_factor": 23.4, "classical_barrier_to_nonradiative_capture_eV": 1.48, "emission_peak_if_radiative_eV": 1.85, "emission_width_at_300_K_eV": 0.42}}, "ground_state": {"method": "r²SCAN+rVV10", "program": "our DFT code", "energy_above_hull_meV_per_atom": 0, "magnetic_order": "none"}, "notes_on_the_results": {"notes": ["Aligned by the mean electrostatic potential, HSE06's valence-band top lies 0.27 eV below r²SCAN+rVV10's, and its conduction-band bottom 0.02 eV below r²SCAN+rVV10's, whose gap is 3.08 eV with the supercell's settings. These values leave out spin–orbit coupling, which narrows the ground state's gap by 0.26 eV. Unless it is said below, a deep level stays put while those edges move, so its depth changes by that edge's shift.", "At the level (0/−1) the hole is localised on a single Te (one with 1 Li and 3 Mg neighbours). Its energy is taken from the orbital that it empties, in the distorted cell with that orbital filled, since r²SCAN would spread it out, and moves with the valence-band top from r²SCAN to HSE06. It isn't known whether the defect can turn positive, since no starting structure put a second hole into the first one's distortion.", "At a charge of −1, it has 4 Te at 2.73 Å, where Mg had 4 Te at 2.79 Å. At a charge of 0 the defect has the localised hole. 66% of its orbital is on one Te, with 8% on another Te nearby. The first Te's bond to Li, of 2.72 Å, lengthens by 0.65 Å, and its 3 bonds to Mg, of 2.75 Å, lengthen by 0.09 Å. The Te moves 0.43 Å relative to those neighbours.", "At a charge of +1 it or the atoms near it can rearrange, but the best such structure that was found misses being stable by 0.19 eV where it comes nearest: it has 4 Te at 2.63 to 3.10 Å, where Mg had 4 Te at 2.79 Å, and lies 0.8 Å off the site, and one Te atom has moved 1.2 Å towards the defect's site.", "At a charge of 0 the defect can capture an electron from the conduction-band bottom, which frees 2.43 eV. The atoms then move, by 5.0 amu^½ Å in mass-weighted distance, and give 0.58 eV to phonons, so the emission peaks at 1.85 eV. Of that relaxation, 0.11 eV is the correction for the cell's size, mostly for the ions' polarisation beyond it. The motion and its forces are only those within the cell. By the forces that set off that motion, the phonons' mean energy is 25 meV, and so the Huang–Rhys factor is 23. That makes the band 0.28 eV wide at half its height in the cold, and 0.42 eV at 300 K. The two states' parabolas cross 1.5 eV up, which is the classical barrier to capture without light. Any error in HSE06's gap passes into these energies. Stiff modes rule the phonons' mean energy, so the Huang–Rhys factor is a lower bound. In our tests in GaN, this method's emission peaks were 0.15 to 0.9 eV too low.", "With the Fermi level less than 1.52 eV below the conduction-band bottom its energy is below zero, so it would form until it had pushed the Fermi level back.", "Only the nearest neighbours are listed, so longer bonds may be left out. HSE06 often makes so wide a gap too narrow, by a few tenths of an eV or, in the widest, by over 2 eV, so levels may lie further from one edge or both than is given, and one just inside the true gap may be missed. The edges' error also passes into the formation energies of charged states, and of those with a shallow or localised carrier."]}, "run_times": {"this_property": ["Our DFT code, r²SCAN single point, 2 runs (2 atoms): 3 s (5×5×5 k-mesh) and 4 s (8×8×8 k-mesh) on 4 vCPUs (Intel Xeon).", "Our DFT code, r²SCAN single point with band energies, 3 runs (2 atoms): from 3 s (5×5×5 k-mesh, bands at 11 k-points) to 6 s (7×7×7 k-mesh, bands at 4 k-points) on 4 vCPUs, summing to 13 s.", "Our DFT code, HSE06 single point (2 atoms, 4×4×4 k-mesh): 6 s on 16 vCPUs (AMD EPYC).", "Our DFT code, r²SCAN DFPT Γ-point phonons, permittivity and Born charges with their ground state (2 atoms, 5×5×5 k-mesh, further k-points of its own for the field's response): 11 s on 4 vCPUs (AMD EPYC).", "pydefect, finite-size charge corrections, 15 runs: 2 to 3 s each on 4 vCPUs, summing to 34 s.", "Its runs, timed or not, include those on the perfect crystal, and any on an element, but not those behind its hull of competing phases."]}}